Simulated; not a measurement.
{"formula": "Cs2PdI2Cl4", "space_group": "I4/mmm", "property": "dielectric response", "method": {"name": "r²SCAN perturbation theory for the field, and r²SCAN+rVV10 finite displacements for the vibrations, at 0 K", "program": "dft", "known_error": "In our tests against measurements, in r²SCAN, electronic permittivities over 5, in transition metals' compounds, were typically 16% too high (12 crystals), and static ones under 20 in those compounds were 13% off (10, mostly measured at room temperature)."}, "notes": ["In our tests on crystals that have gaps under 1.5 eV and no Pb or Bi, the electronic permittivity was up to 40% off.", "The indices and the reflectance, at normal incidence, hold well below the gap and above the vibrations, and the polarisability is by Clausius and Mossotti's relation. A single permittivity is a mean over directions, and the single index and the reflectance follow from the mean electronic permittivity. The principal indices are listed lowest first, and the birefringence is their spread.", "Tensors have x along a and y in the plane of a and b, and a Born tensor is that of the atom at its site's listed position, with a row for each direction of the field.", "The listed frequencies are harmonic, at Γ and transverse, with each degenerate set given once. Stability away from Γ wasn't calculated.", "The values leave out spin–orbit coupling.", "The remaining notes are on the crystal's structure and ground state.", "With spin–orbit coupling a gap in r²SCAN+rVV10 is usually too narrow, so it needn't be nearer the real one than the gap without."], "caution": "Some of these results are doubtful; see the notes after them.", "structure": {"cell": {"a": 8.082, "c": 8.817}, "sites": [["Cs", "4d", 0, 0.5, 0.25], ["Pd", "2a", 0, 0, 0], ["I", "4e", 0, 0, 0.3391], ["Cl", "8h", 0.2026, 0.2026, 0]], "relaxed_in": "r²SCAN+rVV10", "starting_structure": "a measured one from the Crystallography Open Database"}, "values": {"static_permittivity": 17.8, "electronic_permittivity": 7.64, "ionic_permittivity": 10.2, "refractive_index": 2.76, "principal_refractive_indices": [1.989, 1.989, 3.873], "birefringence": 1.884, "reflectance_below_the_gap": 0.22, "electronic_polarisability_Å3_per_formula_unit": 47.4, "static_permittivity_tensor": [[6.58, 0, 0], [0, 6.58, 0], [0, 0, 40.4]], "electronic_permittivity_tensor": [[3.96, 0, 0], [0, 3.96, 0], [0, 0, 15.0]], "born_charges_e": [{"site": "Cs", "mean": 1.39, "tensor": [[1.45, 0, 0], [0, 1.45, 0], [0, 0, 1.29]]}, {"site": "Pd", "mean": -0.73, "tensor": [[1.83, 0, 0], [0, 1.83, 0], [0, 0, -5.85]]}, {"site": "I", "mean": 0.96, "tensor": [[-0.36, 0, 0], [0, -0.36, 0], [0, 0, 3.59]]}, {"site": "Cl", "mean": -0.99, "tensor": [[-1.0, -0.51, 0], [-0.51, -1.0, 0], [0, 0, -0.98]]}], "infrared_active_frequencies_cm-1": [45, 55, 70, 74, 155, 177, 335], "permittivity_that_each_adds": [1.35, 1.28, 7.1, 0.3, 0.0, 0.01, 0.16], "other_optical_frequencies_cm-1": [39, 57, 64, 76, 93, 115, 146, 172, 285, 309], "highest_polar_longitudinal_frequency_cm-1": 346}, "ground_state": {"method": "r²SCAN+rVV10", "program": "dft", "energy_above_hull_meV_per_atom": 0, "magnetic_order": "none"}, "notes_on_the_results": {"notes": ["The least direct gap is only 1.06 eV in r²SCAN+rVV10, whose gaps are usually too narrow, so the electronic permittivity and the figures that grow with it may be too large. In our tests r²SCAN's ε∞ was 7% above measurement in GaAs, but 29% in Cu₂O, whose band edge has d states.", "Of the 10.2 that the ions add to the mean permittivity, 7.10 comes from the vibration at 70 cm⁻¹ (kinetic energy 48% Pd, 21% Cl, 16% Cs and 14% I), 1.35 from that at 45 cm⁻¹ (52% I and 48% Cs) and 1.28 from that at 55 cm⁻¹ (57% Cs and 40% I). The polar vibrations' mean frequency, weighted by what each adds and taken over inverse squares, is 63 cm⁻¹.", "The lowest optical vibration's kinetic energy is 87% Cs, and the highest one's 60% Cl and 40% Pd.", "The structure's symmetry forbids piezoelectricity.", "The remaining notes are on the crystal's structure and ground state.", "In our tests on compounds of Rh, Ir, Pd, Pt or Au with oxygen or a halogen, so narrow a gap in r²SCAN+rVV10 was typically 45 to 65% narrower than HSE06's, which may itself be too wide."]}, "run_times": {"this_property": ["r²SCAN+rVV10 finite-difference Γ-point phonons with their ground state (9 atoms, 5×5×5 k-mesh): 37 s on 16 vCPUs (AMD EPYC).", "r²SCAN DFPT permittivity and Born charges with their ground state (9 atoms, 5×5×5 k-mesh, 11×11×11 k-mesh for the density and further k-points of its own for the field's response): 5.2 min on 16 vCPUs (Intel Xeon).", "Together these used 93 vCPU-minutes."]}}